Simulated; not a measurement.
{"formula": "CaY3Ir", "space_group": "P2_1/m", "property": "Mössbauer parameters", "of": {"nucleus": "193Ir"}, "method": {"name": "r²SCAN", "program": "dft", "known_error": "These runs use the DFT code's usual PAW data, as the ground state did."}, "notes": ["The hyperfine field rests on the calculated magnetic order, leaves out its orbital and dipolar parts, which can be as large, and isn't given as a value. It has hardly been tested at this nucleus, and may be several times off.", "Spin–orbit coupling is left out, which can move the gradients at and beside Ir. In our tests it moved some heavy elements' by next to nothing, and Bi's in Bi₂Se₃ by over half.", "The gradients are those of the magnetic state, whose order, uneven filling of the orbitals or slight distortion can give a site a gradient or an asymmetry that the structure's symmetry forbids."], "caution": "The crystal's structure or ground state is in some doubt; see the notes after the results.", "structure": {"cell": {"a": 9.066, "b": 3.763, "c": 9.27, "beta": 105.1}, "sites": [["Ca", "2e", 0.0243, 0.25, 0.1852], ["Y", "2e", 0.2, 0.25, 0.5844], ["Y", "2e", 0.3396, 0.25, 0.976], ["Y", "2e", 0.5957, 0.25, 0.6664], ["Ir", "2e", 0.5956, 0.25, 0.2357]], "relaxed_in": "r²SCAN", "starting_structure": "a calculated one from the Alexandria database"}, "values": {"sites": {"Ir": {"isomer_shift_mm_per_s": 2.7, "quadrupole_splitting_mm_per_s": -3.82, "Vzz_1e21_V_per_m2": -24.1, "asymmetry": 0.42, "Vzz_axis": "at 81° to its shortest bond (to Y)", "contact_hyperfine_field_T": null}}}, "ground_state": {"method": "r²SCAN", "program": "dft", "energy_above_hull_meV_per_atom": 48, "magnetic_order": "ferromagnetic", "kind_of_order_is_decided_in_this_method": false}, "notes_on_the_results": {"notes": ["The parameters are for atoms at rest. Velocities are for the γ ray of 73 keV. The splitting has the sign of eQVzz, for the ground level's tabulated quadrupole moment Q of +751 mb (Stone, IAEA, INDC(NDS)-0833, 2021).", "At Ir the calculation gives a contact hyperfine field of +4.4 T, counted as positive along the crystal's net spin moment.", "By Löwdin's projections in the DFT code, Ir's d orbitals hold 8.15 electrons, and dxy + dx²−y² − (dxz + dyz)/2 − dz² is +0.04, with z along the axis of Vzz. These counts move charge from anions to cations, so they compare only between sites with like neighbours, and to about 0.03 electron. A positive imbalance makes Vzz more positive, but uneven p orbitals, which aren't counted, often outweigh it.", "The isomer shift is against Ir metal, from the density at the nucleus by a straight line that is fitted to the measured shifts of 7 sites. So few sites make the known error itself unsure, and five of them are complex ions, which we calculated in salts of our own choice.", "The remaining notes are on the crystal's structure and ground state.", "The crystal's relaxation began in space group P-1 with 10 atoms in the primitive cell, and ended within 0.03 Å of the higher symmetry of space group P2_1/m.", "DFT often gives a metal weak moments that the real one lacks, so this one's may not be real."]}, "run_times": {"this_property": ["r²SCAN single point with electric field gradients (10 atoms, 1,296 k-points, spin-polarised): 14 min on 16 vCPUs (Intel Xeon).", "r²SCAN single point with electric field gradients on a coarser k-mesh as a check (10 atoms, 630 k-points, spin-polarised): 4.5 min on 16 vCPUs (Intel Xeon).", "r²SCAN single point, 2 runs (10 atoms, 330 k-points, spin-polarised): 91 s to 2.6 min each on 16 vCPUs (Intel Xeon).", "Together these used 6.0 vCPU-hours."]}}